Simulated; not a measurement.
{"formula": "Zr2As2TeSe", "space_group": "Imm2", "property": "optical response and colour of a metal", "method": {"name": "r²SCAN", "program": "dft", "known_error": "In our tests on 21 metals, its reflectance near 633 nm missed the measured one by 4 percentage points in the median, but by 19 to 28 in copper, TiN and AuAl₂, and in an earlier test by 38 in VN."}, "notes": ["The spectrum is that of independent particles, without local fields or spin–orbit coupling. The free electrons' damping isn't calculated, but taken as 0.1 eV. The transitions between bands are smeared by 0.1 eV, and their lifetimes, which would smooth peaks and dips, are left out.", "A reflectance is a flat surface's at normal incidence, and the colour is that of its mirror reflection in daylight. They and ε are means over polarisations. The film is free-standing and has that mean ε, and the sunlight is AM1.5G. The sphere is far smaller than the wavelength, and a value for a range is a mean over photon energy. The dip is the lowest clear local minimum from 390 to 750 nm, and its place is only rough."], "caution": "Some of these results are doubtful; see the notes after them.", "values": {"unscreened_plasma_energy_of_free_electrons_eV": null, "polarisation_of_plasmon_and_onset": "none, as they are those of the mean ε", "lowest_plasmon_eV": null, "interband_onset_eV": null, "reflectance_percent": {"450 nm": 40, "550 nm": 43, "633 nm": 44, "650 nm": 44}, "permittivity_at_633_nm": {"ε1": 7.5, "ε2": 14}, "dip_in_reflectance": {"wavelength_nm": 460, "reflectance_percent": 40}, "interband_ε2": {"0.5 eV": 38, "0.75 eV": 23, "1 eV": 19, "1.25 eV": 19, "1.5 eV": 29, "2 eV": 14, "3 eV": 13, "5 eV": 13}, "colour_CIELAB": {"L*": 72, "a*": 0, "b*": 3, "C*": 3}, "sunlight_absorbed_by_an_opaque_piece_percent": 53, "daylight_through_a_10_nm_film_percent": 31, "width_of_hyperbolic_range_eV": 0.0, "absorption_of_a_small_sphere_in_water_um2_per_um3": {"400 to 700 nm": 11, "700 to 1350 nm": 5.3}, "mean_interband_ε2_from_800_to_2500_nm": 24}, "structure": {"cell": {"a": 3.702, "b": 5.348, "c": 13.264}, "sites": [["Zr", "2a", 0, 0, 0], ["Zr", "2a", 0, 0, 0.2498], ["As", "4d", 0, 0.2394, 0.6234], ["Te", "2b", 0, 0.5, 0.3314], ["Se", "2b", 0, 0.5, 0.9101]], "relaxed_in": "r²SCAN", "starting_structure": "a calculated one from the Open Quantum Materials Database"}, "ground_state": {"method": "r²SCAN", "program": "dft", "energy_above_hull_meV_per_atom": 38, "magnetic_order": "none"}, "notes_on_the_results": {"notes": ["In this method it is a semimetal, whose few free carriers depend on how the Fermi level is smeared. Their plasma energy comes out about 0.6 eV (0.7 along a, 0.3 along b and 0.5 along c), which is too rough to count as a value, and the plasmon gets none either.", "Up to 8 eV, the mean ε₂ of the transitions between bands has local peaks of 30 at 1.4 eV and 20 at 3.5 eV. It is already over 1 at 0.3 eV, the lowest energy that is looked at, so no onset is given.", "At 633 nm, by axis, ε is 11 + 9.5i along a, 0.04 + 21i along b and 12 + 11i along c. Depending on the polarisation, it reflects 37% along a, 55% along b and 39% along c, a contrast of 18 points.", "The absorption of a small sphere of it in water has no strong, clear peak between 0.5 and 5 eV, but rises to 37 μm² per μm³ by 5 eV. The sphere's plasmon needs ε₁ near −3.5 and a small ε₂.", "From 0.53 eV to 1.43 eV, ε₁ is negative for one polarisation and positive for another, and that is the widest of several such stretches. But to count as hyperbolic it has to be larger in size than ε₂ in both, and no such range is 0.05 eV wide. Within that stretch it comes nearest at 1.24 eV, where ε is −4.4 + 16i along a, 53 + 28i along b and 11 + 14i along c.", "The remaining notes are on the crystal's structure and ground state.", "The ground state's bands, in r²SCAN, touch or overlap only slightly, and that functional can close a real gap."]}, "run_times": {"this_property": ["r²SCAN single point with independent-particle optics (6 atoms, 480 k-points, 240-point k-mesh for the optics, 92 bands, k·p interpolation between the k-points): 65 s on 4 vCPUs (AMD EPYC)."]}}